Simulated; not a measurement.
{"formula": "BaIr2F12", "space_group": "P-1", "property": "magnetic ground state among collinear orders", "method": {"name": "r²SCAN+rVV10", "program": "dft", "known_error": "On insulators without a U in our tests, it told rightly whether a magnet has a net moment or is an antiferromagnet in 124 of 135, missed measured ordered moments by 0.4 μB on average, and gave an order to 9 of 22 that really have none. Its competing phases and elements may have used any of our builds. Put on one zero, their energies agreed within 0.13 meV per atom in nine of ten, but about one magnetic run in fifty ended in another state."}, "notes": ["The moments are spins alone, and a site's is that within a sphere whose radius is about 0.4 of its atom's shortest bond. That holds only a third to three quarters of a 4d or 5d ion's spin.", "A label such as F1 counts that element's sites, in the structure's order.", "The values with spin–orbit coupling rest on a further run, with no atom moved and the spins started along c. All the others leave it out.", "The ground state's two gaps alone don't show whether spin–orbit coupling has inverted the bands.", "Without a U, the gap in r²SCAN+rVV10 of a compound with moments on an open d shell can be several times too narrow.", "With spin–orbit coupling a gap in r²SCAN+rVV10 is usually too narrow, unless the bands are inverted, so it needn't be nearer the real one than the gap without.", "The magnetic orders were compared without spin–orbit coupling, which is strong on Ir, and can change which is lowest."], "caution": "Some of these results are doubtful; see the notes after them.", "values": {"magnetic_order": "antiferromagnetic", "kind_of_order_is_decided_in_this_method": false, "net_moment_μB_per_formula_unit": 0.0, "site_moments_μB": {"Ir": [0.84, -0.84], "F1": [0.07, -0.07], "F5": [0.23, -0.23], "F2": [0.12, -0.12], "F3": [0.08, -0.08], "F6": [0.05, -0.05], "F4": [0.07, -0.07]}, "with_spin_orbit": {"sizes_of_spin_moments_μB": {"Ir": 0.74, "F": {"from": 0.05, "to": 0.19}}}, "without_it_on_the_same_k_points": {"sizes_of_spin_moments_μB": {"Ir": 0.84, "F": {"from": 0.05, "to": 0.23}}}, "list_of_orders": [{"order": "the ground state's order (spins opposed in all of the Ir–Ir pairs at 4.67 Å and all at 4.77 Å)", "energy_meV_per_magnetic_atom": -0.6}, {"order": "parallel spins", "energy_meV_per_magnetic_atom": 0}, {"order": "spins opposed in none of the Ir–Ir pairs at 4.67 Å and half at 4.77 Å", "energy_meV_per_magnetic_atom": 0.4}, {"order": "spins opposed in none of the Ir–Ir pairs at 4.67 Å and all at 4.77 Å", "energy_meV_per_magnetic_atom": 0.4}]}, "structure": {"cell": {"a": 4.872, "b": 4.965, "c": 8.716, "alpha": 92.6, "beta": 102.25, "gamma": 97.04}, "sites": [["Ba", "1a", 0, 0, 0], ["Ir", "2i", 0.3129, 0.3954, 0.725], ["F", "2i", 0.0449, 0.8254, 0.3037], ["F", "2i", 0.1544, 0.6806, 0.623], ["F", "2i", 0.2247, 0.5363, 0.9135], ["F", "2i", 0.3315, 0.3725, 0.2247], ["F", "2i", 0.398, 0.239, 0.5513], ["F", "2i", 0.4619, 0.1108, 0.8519]], "relaxed_in": "r²SCAN+rVV10", "starting_structure": "a calculated one from the Open Quantum Materials Database"}, "ground_state": {"method": "r²SCAN+rVV10", "program": "dft", "energy_above_hull_meV_per_atom": 0}, "notes_on_the_results": {"notes": ["By their coarse meshes of k-points, the list's energies can be several meV off.", "The crystal's relaxation began in space group P1 with 15 atoms in the primitive cell, and ended within 0.03 Å of the higher symmetry of space group P-1.", "The magnetic order is undecided, since the lowest states are too close to rank with confidence. One of them has a net moment of 4.0 μB per formula unit, and the values are for another. Spins are opposed in all of the Ir–Ir pairs at 4.67 Å and in all at 4.77 Å. The spins form alternating (001) layers, 3.8 to 4.7 Å apart.", "This is the lowest state found from 28 collinear starts. The list's distances and energies, per Ir, are from rougher runs with fewer k-points, on one structure close to the final one. With the two compared states relaxed and with the full k-points, this state lies 0.8 meV per Ir below parallel spins. The gap depends on the order: in r²SCAN+rVV10 and on the same k-points, another state, with a net moment of 4.0 μB per formula unit, has a gap that is 0.09 eV narrower. The list leaves out further states, from +1.0 up.", "By the formula's charges, its Ir has four 5d electrons, and in an octahedron spin–orbit coupling usually leaves such an ion with no moment (J = 0). So the real crystal may well have no moments on Ir, and no order of them. In our tests K₂OsBr₆ and Ba₂YIrO₆ kept their moments even with the coupling, though both are really non-magnetic (Warzanowski et al., doi:10.1103/PhysRevB.108.125120, 2023; and Hammerath et al., arXiv:1707.06027, 2017)."]}}